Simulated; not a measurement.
{"property": "core-level binding energies and their shifts (XPS)", "surface": "bare Cu(111)", "species": "SiI4 (silicon tetraiodide), after a reaction on the surface. It is split into ISi (bonded to the surface's Cu) and 3 × I (bonded to the surface's Cu). Within the adsorbate 3 I–Si bonds opened.", "structure_from": "r²SCAN+rVV10 in our DFT code relaxed it, after a search with a learned potential. That search was for the whole adsorbate and met this product on the way, so other products may lie lower, and the barrier to it wasn't calculated. In that functional it lies at -4.54 eV from the clean slab and the free adsorbate.", "series": ["Core levels of the products of the adsorption of the compounds SiX4 on bare Cu(111), changing the ligands", "Core levels of the products of the adsorption of the compounds MI4 on bare Cu(111), changing the central atom M", "Core levels of the products of the adsorption of SiI4 on the close-packed faces of bare metals, changing the metal", "Core levels of the products of the adsorption of SiI4 on the metals, nitrides and oxides that meet in selective deposition, changing the surface"], "slab": "The slab was cut from the bulk crystal, with 4 atomic layers. The lowest 2 are held at the bulk's places. Here its cell has 64 Cu, Si and 4 I in all, on 0.88 nm², which makes 1.14 of the added species per nm².", "definition": "A binding energy is the energy that takes one electron out of that atom's core shell, with the other electrons relaxed and the nuclei held, as in the main line of an X-ray photoelectron spectrum (XPS). It counts from the Fermi level. For a shift from a gas, the clean face's work function is added. A shift is this line less the other, so that a positive one is a higher binding energy. Its initial-state part is the change in the depth of the shell's Kohn–Sham level without a hole, and its final-state part is the rest, which is negative where the hole is better screened. Satellites, multiplets and vibrations are left out.", "method": "Plane-wave PAW DFT in VASP 6.6.1, in r²SCAN, RPBE and PBEsol, all on that one structure, with a cutoff of 450 eV, real-space projectors, Gaussian smearing of 0.15 eV, a shifted 4×4 mesh, and the Coulomb kernel cut off across the vacuum. The PAW files are Cu, Si_GW and I. Each energy is the difference of two self-consistent total energies, with and without the hole (ΔSCF). The hole is spherical and has no spin, and the rest of the core is frozen. The runs have no spin. The electron goes to the Fermi level. Our own classical correction, for a charge and its mirror image with the calculated dipole, takes out the repulsion of the hole's periodic images. Charges are Bader's, from critic2, and count the hole's own. They're only a rough guide to a shift, since a hole makes its atom's basin swell, and the border between two atoms of one element moves easily. So a species' gain of Bader electrons overstates what the hole draws from the slab, most of all where its atom is bonded to the surface. A bond here is a distance within about 0.4 Å of the sum of two covalent radii.", "scale": "The calculation gives only differences, so each functional is made to match one measured line of each element, which no shift depends on: Si 2p3/2 at 107.1 eV in SiH4 gas (our estimate from the 107.3 eV that Ozaki et al., 2016 give for Si 2p, which we take for the doublet's centre); I 3d5/2 at 627.56 eV in HI gas (as given by Beach, 1985); Cu 2p3/2 at 932.7 eV from the Fermi level in copper (as given by the X-Ray Data Booklet).", "known_errors": "Our lab check was on faces of metals, clean and with atoms or small molecules. r²SCAN missed 19 measured shifts of the substrate's own top atoms by 0.07 eV on average, or 20% of their mean size (RPBE by 0.06 eV and PBEsol by 0.06 eV), and by 0.1 at most, and had the right sign in 15 of the 15 of 0.2 eV or more. It missed 34 binding energies by 0.20 eV on average, or 0.05% (RPBE by 0.26 eV and PBEsol by 0.27 eV), and by 0.7 at most. In a change of those from one species or surface to another it missed by 0.29 eV, or 23% of the changes' mean size. That met our own marks. It had no case like this one, with such a species on this sort of substrate, so these values' errors may be larger. On the molecules by which we chose the PAW files, r²SCAN's shifts differed on average from those of all-electron PySCF, whose whole core relaxes, by 0.18 eV for Si (7%; 6 molecules; 0.11 eV in the final-state part alone), 0.05 eV for I (1%; 3 molecules; 0.32 eV in the final-state part alone) and 0.09 eV for Cu (16%; 3 molecules; 0.10 eV in the final-state part alone). In tests on Al, Cu or Ru, a line moved by 0.02 eV on average and 0.07 at most with the holes twice as far apart, at the same coverage (6 holes, in PBEsol); by 0.01 eV on average and 0.02 at most with a finer k-mesh (6 holes, in PBEsol); by 0.04 eV on average and 0.14 at most with a cutoff of 600 eV and exact projectors (6 holes, in r²SCAN). At the top of a tall species the holes' distance moved one by 0.11 eV. No thicker slab of a metal was tested. No shift of a surface species from a free molecule was checked against measurements, and such a one also has the error of the face's vacuum level. The lines are for this coverage, and include the field of the species in the other cells. In three PBEsol tests outside metals, a quarter of the coverage moved a line by 0.14 to 0.37 eV, or 14 to 27% of the species' change to the vacuum level. A line also depends on its structure: bonds 0.02 Å shorter moved one molecule's Hf 4f by 0.22 eV.", "substrate": {"about": "Its own lines are of a hole in a supercell of 64 atoms of the bulk crystal, at the slab's calculated lattice. The scales' crystals have lattices of their own, so even a pure metal's line can differ a little from the one that sets its scale.", "binding_energy_eV": {"Cu 2p3/2": {"r²SCAN": 932.8, "RPBE": 932.81, "PBEsol": 932.81}}, "clean_face's_work_function_eV": {"r²SCAN": 4.85, "RPBE": 4.61, "PBEsol": 4.92}, "work_function_with_the_species_in_r²SCAN_eV": 4.71}, "lines": [{"line": "Si 2p3/2", "atom": "Si1", "which_is": "Si in ISi, bonded to I, and to 3 Cu of the surface", "atoms_like_it_with_itself": 1, "bond_lengths_ang": {"I": [2.44], "surface Cu": [2.24, 2.24, 2.24]}, "height_over_the_clean_face's_outermost_heavy_atom_ang": 1.6, "binding_energy_eV": {"r²SCAN": 99.36, "RPBE": 99.43, "PBEsol": 99.61}, "shifts": [{"from": "free SiI4's Si bonded to 4 I", "eV": {"r²SCAN": -4.58, "RPBE": -4.46, "PBEsol": -4.18}, "initial-state_part_in_r²SCAN_eV": -1.71, "final-state_part_in_r²SCAN_eV": -2.87}], "in_r²SCAN": {"bader_charge_without_and_with_the_hole_e": [0.74, -0.18], "species'_gain_of_bader_electrons_with_the_hole": 1.53, "correction_for_the_hole's_images_already_included_eV": 0.0}}, {"line": "I 3d5/2", "atom": "I2", "which_is": "I, bonded to 3 Cu of the surface", "atoms_like_it_with_itself": 3, "bond_lengths_ang": {"surface Cu": [2.66, 2.66, 2.67]}, "height_over_the_clean_face's_outermost_heavy_atom_ang": 2.3, "binding_energy_eV": {"r²SCAN": 619.33, "RPBE": 619.41, "PBEsol": 619.38}, "shifts": [{"from": "free SiI4's I bonded to Si", "eV": {"r²SCAN": -2.34, "RPBE": -2.41, "PBEsol": -2.21}, "initial-state_part_in_r²SCAN_eV": 0.25, "final-state_part_in_r²SCAN_eV": -2.59}], "in_r²SCAN": {"bader_charge_without_and_with_the_hole_e": [-0.3, 0.07], "species'_gain_of_bader_electrons_with_the_hole": 0.76, "correction_for_the_hole's_images_already_included_eV": 0.0}}, {"line": "I 3d5/2", "atom": "I3", "which_is": "I in ISi, bonded to Si", "atoms_like_it_with_itself": 1, "bond_lengths_ang": {"Si": [2.44]}, "height_over_the_clean_face's_outermost_heavy_atom_ang": 4.1, "doubt": "The hole draws much of an electron from the slab, although it lies over 4 Å above the surface. That state may be weak in a spectrum, whose main line would then lie higher.", "binding_energy_eV": {"r²SCAN": 619.58, "RPBE": 619.64, "PBEsol": 619.61}, "shifts": [{"from": "free SiI4's I bonded to Si", "eV": {"r²SCAN": -2.08, "RPBE": -2.17, "PBEsol": -1.98}, "initial-state_part_in_r²SCAN_eV": 0.15, "final-state_part_in_r²SCAN_eV": -2.23}], "in_r²SCAN": {"bader_charge_without_and_with_the_hole_e": [-0.49, 0.0], "species'_gain_of_bader_electrons_with_the_hole": 0.97, "correction_for_the_hole's_images_already_included_eV": -0.04}}, {"line": "Cu 2p3/2", "atom": "Cu4", "which_is": "surface Cu bonded to 9 Cu, and to Si of the species", "atoms_like_it_with_itself": 3, "bond_lengths_ang": {"Cu": "2.45 to 2.60", "species Si": [2.24]}, "height_over_the_clean_face's_outermost_heavy_atom_ang": 0.0, "binding_energy_eV": {"r²SCAN": 933.08, "RPBE": 933.1, "PBEsol": 933.09}, "shifts": [{"from": "the substrate's own line", "eV": {"r²SCAN": 0.28, "RPBE": 0.29, "PBEsol": 0.28}, "initial-state_part_in_r²SCAN_eV": 0.36, "final-state_part_in_r²SCAN_eV": -0.08}], "in_r²SCAN": {"bader_charge_without_and_with_the_hole_e": [-0.14, 0.39], "correction_for_the_hole's_images_already_included_eV": 0.0}}, {"line": "Cu 2p3/2", "atom": "Cu5", "which_is": "surface Cu bonded to 9 Cu, and to I of the species", "atoms_like_it_with_itself": 9, "bond_lengths_ang": {"Cu": "2.48 to 2.54", "species I": [2.66]}, "height_over_the_clean_face's_outermost_heavy_atom_ang": 0.0, "binding_energy_eV": {"r²SCAN": 932.69, "RPBE": 932.7, "PBEsol": 932.69}, "shifts": [{"from": "the substrate's own line", "eV": {"r²SCAN": -0.11, "RPBE": -0.11, "PBEsol": -0.12}, "initial-state_part_in_r²SCAN_eV": -0.26, "final-state_part_in_r²SCAN_eV": 0.15}], "in_r²SCAN": {"bader_charge_without_and_with_the_hole_e": [0.07, 0.57], "correction_for_the_hole's_images_already_included_eV": 0.0}}], "agreement_of_the_functionals": {"shifts_whose_sign_they_agree_on": 5, "shifts_whose_sign_they_disagree_on": 0, "their_mean_span": "0.17 eV, or 9% of the shifts' mean size"}, "clean_face's_top_atoms'_binding_energies_in_r²SCAN_eV": ["Cu bonded to 9 Cu, 0.0 Å deep: 932.48", "Cu bonded to 12 Cu, 2.0 Å deep: 932.77"], "structure": {"about": "In Å, with z along the outward normal. The atoms with lines are numbered, and the rest of the species and the slab's nearest atoms follow.", "cell_ang": [[10.07, 0.0, 0.0], [-5.035, 8.721, 0.0], [0.0, 0.0, 21.0]], "atoms": ["Si1 0.00 0.00 0.00", "I2 2.52 -4.33 0.61", "I3 0.10 -0.04 2.43", "Cu4 -0.02 -1.49 -1.67", "Cu5 1.24 -3.63 -1.62", "I 5.01 -0.02 0.61", "I 7.52 -4.34 0.61", "Cu 1.28 0.76 -1.67", "Cu -1.30 0.75 -1.66", "Cu 0.00 -2.93 -3.66", "Cu 8.81 -3.63 -1.62", "Cu -2.50 -1.44 -1.66", "Cu -1.25 -0.73 -3.71", "Cu 2.48 -1.43 -1.65", "Cu -0.01 -5.81 -1.70", "Cu 1.26 -0.73 -3.71", "Cu 2.52 -2.91 -3.68", "Cu 1.27 -5.09 -3.68", "Cu 2.51 -5.82 -1.61", "Cu 3.78 -3.63 -1.63", "Cu 5.03 -1.46 -1.63", "Cu 3.76 0.74 -1.62", "Cu 6.27 -3.62 -1.63", "Cu 7.55 -5.82 -1.62", "Cu 6.29 0.74 -1.61", "Cu 0.00 2.88 -1.66", "Cu -2.52 -2.91 -3.68", "Cu -1.26 -5.09 -3.69", "Cu 0.00 1.45 -3.71", "Cu -1.25 3.63 -3.68"]}, "run_times": ["the ground state of a slab in VASP, in PBEsol and then RPBE and then r²SCAN (69 atoms): 2,581 s on 16 vCPUs (AMD EPYC).", "a core hole of a slab in VASP, in PBEsol and then RPBE and then r²SCAN, 5 runs (69 atoms): 1,434 to 2,835 s each on 16 vCPUs (AMD EPYC)."]}